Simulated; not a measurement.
{"material": "Ag(111) on In₂O₃(110) (bixbyite structure)", "family": "metal films on oxides and halides", "design": {"metal": "Ag(111)", "substrate": "In2O3(110)"}, "interface": "Ag(111) on In₂O₃(110) (bixbyite structure)", "metal_structure": "fcc", "model": "A clean film on a clean face, at 0 K. It is strained to a common cell with at least six of its atoms to a layer, and never to a smaller one or a multiple of that, even where the two lattices match, so it usually meets the face at many different sites. The work of adhesion is the work to part them, or twice the metal's surface energy if that is less. The contact angle follows from it by the Young–Dupré equation.", "method": "r²SCAN+rVV10 with PAW at 450 eV, in the DFT code. The learned potential PET-MAD searched for the face's reconstruction and the film's placing, and DFT relaxed the lowest that it found, with the ceramic's lower half held and the film's outer layers rigid. There is no dipole correction. Each material's crystal and surface energy, and an insulator's band edges, were calculated once beforehand, and aren't among this design's timed runs.", "check_against_measurements": {"summary": "The work of adhesion was compared with published wetting, mostly read at second hand (Harding 1970, Ogino 1973, Li 1992, Gladkikh 2015, and others). Nearly all is of liquid drops, whose works were divided by 0.78, the median ratio of the liquids' measured tensions to the calculated surface energies. On 46 pairs, changes were 0.73 J/m² off, against 0.84 for predicting none, but changes of substrate alone were no better than predicting none, and Fe, Co and Ni on silica came out about 1 J/m² too low. So the least change is supported only for a change of metal. A single contact angle, fitted to all pairs, does better, at 0.60. Pairs that reacted in the laboratory were left out, though some are allowed here, such as Ti on MgO. The angle was not scored, and the height and the barrier are unchecked. Three pairs that were found later, on Y₂O₃ and BaTiO₃, were missed by 0.4 to 0.6 J/m², and leave those figures nearly as they are. Only 16 of the listed crystals were compared, so the rest are unchecked, as are films of Sb, Bi and compounds.", "properties": {"work of adhesion": {"bar": "missed, with an error in a change of 0.73 J/m² where at most 0.45 was allowed, and 73% of signs right where 80% were needed", "least_change_taken_as_resolved": "0.8 J/m²"}}, "failed": {"a work of adhesion's change between two substrates": "an error in a change of 0.68 J/m², against a bar of 0.45 and 0.60 for predicting no change"}}, "warnings": ["A barrier below about 1 eV may be no barrier at all, since r²SCAN's Fermi level stops near its own conduction edge, which lies up to 0.8 eV below HSE06's."], "work_of_adhesion_J_per_m2": 1.26, "work_to_part_J_per_m2": 1.26, "work_to_part_before_sides_relax_J_per_m2": 1.43, "work_to_part_by_PET_MAD_J_per_m2": 0.86, "contact_angle_degrees": 89, "metal_surface_energy_J_per_m2": 1.24, "ceramic_surface_energy_mean_of_both_faces_J_per_m2": 1.53, "first_layer_above_highest_ceramic_atom_angstrom": 2.2, "first_layer_to_nearest_ceramic_atom": {"Ag–O": {"least_angstrom": 2.28, "mean_angstrom": 2.78}, "Ag–In": {"least_angstrom": 2.74, "mean_angstrom": 3.01}}, "area_angstrom2": 145.1, "film_principal_strains": [0.0146, -0.0059], "angle_as_laid_between_film_shortest_in_plane_bond_and_face_shortest_repeat_degrees": 25.2, "k_mesh": [3, 2, 1], "electron_barrier_with_HSE06_edges_eV": 0.19, "ceramic_HSE06_gap_on_its_mesh_eV": 2.65, "barrier_range_over_the_middle_atoms_eV": 0.23, "barrier_definition": "The bulk's HSE06 conduction edge, lined up on the electrostatic potential at the slab's middle atoms, less the slab's r²SCAN+rVV10 Fermi level. The range is the span of those atoms' line-ups. That span is between single sites of a thin, relaxed slab, and isn't the mean's error. In 101 test designs the innermost atoms alone moved the mean by at most about 0.25 eV.", "bulk_HSE06_and_r2SCAN_edges_seconds_on_16_CPUs": 905, "structure_relaxed_by_PET_MAD": {"cell_angstrom": [[5.848, 8.27, 0.0], [-11.695, 8.27, 0.0], [0.0, 0.0, 33.375]], "elements": ["O", "O", "O", "O", "In", "In", "O", "O", "In", "In", "In", "In", "O", "O", "In", "In", "O", "O", "O", "O", "In", "In", "O", "O", "O", "O", "O", "O", "In", "In", "In", "In", "O", "O", "O", "O", "O", "O", "In", "In", "O", "O", "O", "O", "In", "In", "O", "O", "In", "In", "In", "In", "O", "O", "In", "In", "O", "O", "O", "O", "In", "In", "O", "O", "O", "O", "O", "O", "In", "In", "In", "In", "O", "O", "O", "O", "O", "O", "In", "In", "O", "O", "O", "O", "In", "In", "O", "O", "In", "In", "In", "In", "O", "O", "In", "In", "O", "O", "O", "O", "In", "In", "O", "O", "O", "O", "O", "O", "In", "In", "In", "In", "O", "O", "O", "O", "O", "O", "In", "In", "O", "O", "O", "O", "In", "In", "O", "O", "In", "In", "In", "In", "O", "O", "In", "In", "O", "O", "O", "O", "In", "In", "O", "O", "O", "O", "O", "O", "In", "In", "In", "In", "O", "O", "O", "O", "O", "O", "In", "In", "Ag", "Ag", "Ag", "Ag", "Ag", "Ag", "Ag", "Ag", "Ag", "Ag", "Ag", "Ag", "Ag", "Ag", "Ag", "Ag", "Ag", "Ag", "Ag", "Ag", "Ag", "Ag", "Ag", "Ag", "Ag", "Ag", "Ag", "Ag", "Ag", "Ag", "Ag", "Ag", "Ag", "Ag", "Ag", "Ag", "Ag", "Ag", "Ag", "Ag", "Ag", "Ag", "Ag", "Ag", "Ag", "Ag", "Ag", "Ag", "Ag", "Ag", "Ag", "Ag", "Ag", "Ag", "Ag", "Ag", "Ag", "Ag", "Ag", "Ag", "Ag", "Ag", "Ag", "Ag", "Ag", "Ag", "Ag", "Ag", "Ag", "Ag", "Ag", "Ag", "Ag", "Ag", "Ag", "Ag", "Ag", "Ag", "Ag", "Ag"], "positions_angstrom": [[-5.221, 8.37, 5.5], [3.55, 8.37, 5.5], [-7.953, 10.324, 5.558], [0.818, 10.324, 5.558], [-10.026, 10.097, 5.794], [-1.255, 10.097, 5.794], [-5.594, 14.026, 5.714], [-2.67, 5.756, 5.714], [-7.319, 8.248, 5.914], [1.453, 8.248, 5.914], [-1.456, 4.133, 5.922], [-4.379, 12.403, 5.922], [-0.337, 2.392, 5.707], [-3.261, 10.662, 5.707], [4.131, 6.4, 6.093], [-4.64, 6.4, 6.093], [2.006, 6.178, 6.046], [-6.766, 6.178, 6.046], [-0.716, 8.102, 6.023], [-9.488, 8.102, 6.023], [-4.563, 9.436, 7.237], [-1.639, 1.166, 7.237], [-0.419, 5.175, 7.426], [-3.342, 13.445, 7.426], [1.941, 2.932, 7.524], [-0.983, 11.202, 7.524], [-5.404, 11.446, 7.482], [-2.48, 3.176, 7.482], [-7.52, 11.087, 7.577], [1.252, 11.087, 7.577], [-1.666, 6.943, 7.495], [-4.59, 15.213, 7.495], [-7.813, 13.185, 7.729], [-4.889, 4.915, 7.729], [-6.687, 9.05, 7.808], [2.084, 9.05, 7.808], [5.048, 7.526, 7.733], [-3.724, 7.526, 7.733], [1.675, 5.075, 7.827], [-7.096, 5.075, 7.827], [-9.633, 8.266, 9.02], [-0.861, 8.266, 9.02], [-3.616, 10.112, 9.082], [-0.692, 1.842, 9.082], [-1.258, 3.982, 9.168], [-4.182, 12.252, 9.168], [2.256, 6.555, 9.336], [-6.516, 6.555, 9.336], [1.457, 2.078, 9.428], [-1.467, 10.348, 9.428], [-7.294, 14.472, 9.388], [-4.37, 6.202, 9.388], [-5.154, 14.119, 9.417], [-2.23, 5.849, 9.417], [-7.517, 8.417, 9.639], [1.255, 8.417, 9.639], [-8.092, 10.565, 9.661], [0.68, 10.565, 9.661], [0.834, 4.162, 9.713], [-2.09, 12.432, 9.713], [-1.653, 7.364, 10.9], [-4.577, 15.634, 10.9], [-7.909, 13.163, 11.02], [-4.986, 4.893, 11.02], [-4.985, 11.644, 11.035], [-2.061, 3.374, 11.035], [4.91, 7.481, 11.066], [-3.862, 7.481, 11.066], [-4.188, 9.584, 11.177], [-1.264, 1.314, 11.177], [1.66, 5.449, 11.177], [-7.112, 5.449, 11.177], [-6.275, 9.175, 11.279], [2.497, 9.175, 11.279], [-10.742, 9.514, 11.336], [-1.97, 9.514, 11.336], [0.427, 7.261, 11.34], [-8.344, 7.261, 11.34], [-7.112, 11.231, 11.419], [-4.188, 2.961, 11.419], [0.698, 4.237, 12.667], [-2.221, 12.506, 12.668], [-1.964, 6.232, 12.711], [-4.886, 14.503, 12.71], [-7.109, 14.339, 12.718], [-4.186, 6.071, 12.72], [-8.341, 10.181, 12.939], [0.434, 10.183, 12.94], [-1.46, 4.13, 12.984], [-4.382, 12.4, 12.98], [-7.3, 8.271, 12.967], [1.471, 8.271, 12.966], [2.499, 6.362, 13.037], [-6.273, 6.363, 13.038], [1.268, 2.192, 13.233], [-1.654, 10.461, 13.233], [-3.867, 10.298, 13.252], [-0.943, 2.03, 13.256], [-6.533, 12.295, 13.309], [-3.61, 4.027, 13.315], [1.261, 5.301, 14.496], [-1.657, 13.571, 14.501], [-6.266, 9.29, 14.64], [2.51, 9.29, 14.637], [4.905, 7.047, 14.616], [-3.872, 7.042, 14.623], [0.436, 7.373, 14.678], [-8.333, 7.374, 14.684], [-1.649, 6.956, 14.734], [-4.57, 15.228, 14.731], [-7.513, 11.101, 14.762], [1.263, 11.102, 14.764], [-10.737, 9.072, 14.935], [-1.961, 9.069, 14.927], [-0.852, 4.874, 14.962], [-3.772, 13.146, 14.952], [2.067, 3.375, 14.987], [-0.849, 11.647, 14.992], [-4.173, 9.172, 15.014], [-1.248, 0.907, 15.021], [-6.68, 12.426, 16.245], [-3.745, 4.159, 16.267], [2.293, 6.015, 16.216], [-6.474, 6.014, 16.228], [1.681, 8.146, 16.325], [-7.1, 8.153, 16.332], [-0.692, 2.398, 16.597], [-3.602, 10.662, 16.569], [4.426, 6.228, 16.563], [-4.344, 6.24, 16.589], [-10.224, 10.34, 16.648], [-1.446, 10.335, 16.648], [-8.08, 10.002, 16.659], [0.701, 9.993, 16.651], [-4.57, 12.528, 16.854], [-1.644, 4.273, 16.877], [-2.212, 6.442, 16.809], [-5.132, 14.691, 16.803], [3.787, 8.265, 16.942], [-4.998, 8.27, 16.943], [-7.536, 11.577, 18.054], [-4.593, 3.291, 18.051], [-10.823, 9.016, 18.269], [-2.074, 9.041, 18.277], [0.98, 7.504, 18.272], [-7.808, 7.492, 18.267], [2.039, 3.383, 18.29], [-0.839, 11.636, 18.296], [1.682, 5.456, 18.17], [-7.071, 5.444, 18.182], [-4.182, 9.555, 18.361], [-1.246, 1.268, 18.376], [-0.424, 5.104, 18.435], [-3.316, 13.333, 18.43], [3.861, 5.453, 18.53], [-4.891, 5.47, 18.584], [-5.516, 11.281, 18.53], [-2.602, 3.004, 18.629], [-1.121, 7.186, 18.43], [-9.894, 7.14, 18.429], [2.791, 15.531, 20.765], [-0.25, 11.382, 20.723], [-2.809, 10.127, 20.81], [0.458, 17.15, 20.831], [0.183, 14.289, 20.766], [-2.619, 13.04, 20.765], [-5.199, 11.799, 20.762], [-1.922, 18.787, 20.852], [-2.16, 15.945, 20.742], [-4.915, 14.714, 20.95], [-7.511, 13.521, 20.772], [-4.252, 20.403, 20.737], [-4.569, 17.561, 20.684], [-7.224, 16.396, 20.824], [-9.845, 15.188, 20.782], [5.103, 13.838, 20.802], [-6.902, 19.247, 20.851], [2.147, 9.764, 20.75], [-0.456, 8.536, 20.878], [2.488, 12.647, 20.732], [4.437, 15.394, 23.161], [1.474, 11.301, 23.091], [-1.139, 10.067, 23.168], [2.097, 17.049, 23.192], [1.798, 14.161, 23.13], [-0.861, 12.939, 23.082], [-3.496, 11.695, 23.122], [-0.257, 18.702, 23.176], [-0.549, 15.804, 23.133], [-3.168, 14.581, 23.167], [-5.843, 13.305, 23.159], [-2.598, 20.374, 23.13], [-2.908, 17.449, 23.127], [-5.535, 16.265, 23.197], [-8.149, 14.992, 23.148], [-4.916, 22.011, 23.107], [-5.214, 19.129, 23.121], [-7.885, 17.908, 23.194], [1.22, 8.398, 23.168], [4.127, 12.519, 23.155], [0.246, 7.025, 25.522], [3.17, 11.16, 25.522], [0.538, 9.92, 25.522], [-2.093, 8.679, 25.522], [3.462, 14.055, 25.522], [0.83, 12.814, 25.522], [-1.801, 11.574, 25.522], [-4.432, 10.333, 25.522], [1.123, 15.708, 25.522], [-1.509, 14.468, 25.522], [-4.14, 13.228, 25.522], [-6.772, 11.987, 25.522], [-1.216, 17.362, 25.522], [-3.848, 16.122, 25.522], [-6.479, 14.882, 25.522], [-9.111, 13.641, 25.522], [-3.555, 19.016, 25.522], [-6.187, 17.776, 25.522], [-8.818, 16.536, 25.522], [-5.894, 20.67, 25.522], [2.78, 15.571, 27.875], [-0.144, 11.436, 27.875], [-2.776, 10.195, 27.875], [0.441, 17.225, 27.875], [0.148, 14.33, 27.875], [-2.483, 13.09, 27.875], [-5.115, 11.849, 27.875], [-1.898, 18.879, 27.875], [-2.191, 15.984, 27.875], [-4.822, 14.744, 27.875], [-7.454, 13.503, 27.875], [-4.238, 20.533, 27.875], [-4.53, 17.638, 27.875], [-7.161, 16.398, 27.875], [-9.793, 15.157, 27.875], [5.119, 13.917, 27.875], [-6.869, 19.292, 27.875], [2.195, 9.782, 27.875], [-0.436, 8.541, 27.875], [2.487, 12.676, 27.875]]}, "structure_relaxed_by_DFT": {"cell_angstrom": [[5.848, 8.27, 0.0], [-11.695, 8.27, 0.0], [0.0, 0.0, 33.375]], "elements": ["O", "O", "O", "O", "In", "In", "O", "O", "In", "In", "In", "In", "O", "O", "In", "In", "O", "O", "O", "O", "In", "In", "O", "O", "O", "O", "O", "O", "In", "In", "In", "In", "O", "O", "O", "O", "O", "O", "In", "In", "O", "O", "O", "O", "In", "In", "O", "O", "In", "In", "In", "In", "O", "O", "In", "In", "O", "O", "O", "O", "In", "In", "O", "O", "O", "O", "O", "O", "In", "In", "In", "In", "O", "O", "O", "O", "O", "O", "In", "In", "O", "O", "O", "O", "In", "In", "O", "O", "In", "In", "In", "In", "O", "O", "In", "In", "O", "O", "O", "O", "In", "In", "O", "O", "O", "O", "O", "O", "In", "In", "In", "In", "O", "O", "O", "O", "O", "O", "In", "In", "O", "O", "O", "O", "In", "In", "O", "O", "In", "In", "In", "In", "O", "O", "In", "In", "O", "O", "O", "O", "In", "In", "O", "O", "O", "O", "O", "O", "In", "In", "In", "In", "O", "O", "O", "O", "O", "O", "In", "In", "Ag", "Ag", "Ag", "Ag", "Ag", "Ag", "Ag", "Ag", "Ag", "Ag", "Ag", "Ag", "Ag", "Ag", "Ag", "Ag", "Ag", "Ag", "Ag", "Ag", "Ag", "Ag", "Ag", "Ag", "Ag", "Ag", "Ag", "Ag", "Ag", "Ag", "Ag", "Ag", "Ag", "Ag", "Ag", "Ag", "Ag", "Ag", "Ag", "Ag", "Ag", "Ag", "Ag", "Ag", "Ag", "Ag", "Ag", "Ag", "Ag", "Ag", "Ag", "Ag", "Ag", "Ag", "Ag", "Ag", "Ag", "Ag", "Ag", "Ag", "Ag", "Ag", "Ag", "Ag", "Ag", "Ag", "Ag", "Ag", "Ag", "Ag", "Ag", "Ag", "Ag", "Ag", "Ag", "Ag", "Ag", "Ag", "Ag", "Ag"], "positions_angstrom": [[-5.221, 8.37, 5.5], [3.55, 8.37, 5.5], [-7.953, 10.324, 5.558], [0.818, 10.324, 5.558], [-10.026, 10.097, 5.794], [-1.255, 10.097, 5.794], [-5.594, 14.026, 5.714], [-2.67, 5.756, 5.714], [-7.319, 8.248, 5.914], [1.453, 8.248, 5.914], [-1.456, 4.133, 5.922], [-4.379, 12.403, 5.922], [-0.337, 2.392, 5.707], [-3.261, 10.662, 5.707], [4.131, 6.4, 6.093], [-4.64, 6.4, 6.093], [2.006, 6.178, 6.046], [-6.766, 6.178, 6.046], [-0.716, 8.102, 6.023], [-9.488, 8.102, 6.023], [-4.563, 9.436, 7.237], [-1.639, 1.166, 7.237], [-0.419, 5.175, 7.426], [-3.342, 13.445, 7.426], [1.941, 2.932, 7.524], [-0.983, 11.202, 7.524], [-5.404, 11.446, 7.482], [-2.48, 3.176, 7.482], [-7.52, 11.087, 7.577], [1.252, 11.087, 7.577], [-1.666, 6.943, 7.495], [-4.59, 15.213, 7.495], [-7.813, 13.185, 7.729], [-4.889, 4.915, 7.729], [-6.687, 9.05, 7.808], [2.084, 9.05, 7.808], [5.048, 7.526, 7.733], [-3.724, 7.526, 7.733], [1.675, 5.075, 7.827], [-7.096, 5.075, 7.827], [-9.633, 8.266, 9.02], [-0.861, 8.266, 9.02], [-3.616, 10.112, 9.082], [-0.692, 1.842, 9.082], [-1.258, 3.982, 9.168], [-4.182, 12.252, 9.168], [2.256, 6.555, 9.336], [-6.516, 6.555, 9.336], [1.457, 2.078, 9.428], [-1.467, 10.348, 9.428], [-7.294, 14.472, 9.388], [-4.37, 6.202, 9.388], [-5.154, 14.119, 9.417], [-2.23, 5.849, 9.417], [-7.517, 8.417, 9.639], [1.255, 8.417, 9.639], [-8.092, 10.565, 9.661], [0.68, 10.565, 9.661], [0.834, 4.162, 9.713], [-2.09, 12.432, 9.713], [-1.653, 7.364, 10.9], [-4.577, 15.634, 10.9], [-7.909, 13.163, 11.02], [-4.986, 4.893, 11.02], [-4.985, 11.644, 11.035], [-2.061, 3.374, 11.035], [4.91, 7.481, 11.066], [-3.862, 7.481, 11.066], [-4.188, 9.584, 11.177], [-1.264, 1.314, 11.177], [1.66, 5.449, 11.177], [-7.112, 5.449, 11.177], [-6.275, 9.175, 11.279], [2.497, 9.175, 11.279], [-10.742, 9.514, 11.336], [-1.97, 9.514, 11.336], [0.427, 7.261, 11.34], [-8.344, 7.261, 11.34], [-7.112, 11.231, 11.419], [-4.188, 2.961, 11.419], [0.693, 4.237, 12.652], [-2.227, 12.506, 12.652], [-1.965, 6.231, 12.698], [-4.888, 14.501, 12.696], [-7.109, 14.337, 12.726], [-4.185, 6.068, 12.728], [-8.347, 10.184, 12.922], [0.428, 10.185, 12.922], [-1.463, 4.128, 12.995], [-4.386, 12.397, 12.991], [-7.302, 8.273, 12.975], [1.47, 8.272, 12.976], [2.496, 6.358, 13.02], [-6.275, 6.359, 13.02], [1.264, 2.192, 13.245], [-1.657, 10.461, 13.243], [-3.871, 10.294, 13.24], [-0.947, 2.025, 13.243], [-6.54, 12.288, 13.297], [-3.615, 4.02, 13.3], [1.254, 5.299, 14.497], [-1.665, 13.569, 14.496], [-6.267, 9.289, 14.617], [2.507, 9.287, 14.616], [4.901, 7.046, 14.599], [-3.873, 7.041, 14.606], [0.429, 7.367, 14.662], [-8.341, 7.368, 14.664], [-1.654, 6.952, 14.743], [-4.576, 15.225, 14.736], [-7.521, 11.099, 14.763], [1.257, 11.1, 14.764], [-10.739, 9.066, 14.918], [-1.962, 9.063, 14.907], [-0.862, 4.871, 14.953], [-3.78, 13.143, 14.942], [2.054, 3.371, 14.967], [-0.863, 11.642, 14.967], [-4.174, 9.175, 15.018], [-1.251, 0.91, 15.025], [-6.691, 12.427, 16.223], [-3.761, 4.163, 16.237], [2.29, 6.016, 16.198], [-6.479, 6.014, 16.202], [1.674, 8.148, 16.32], [-7.102, 8.153, 16.321], [-0.697, 2.396, 16.57], [-3.611, 10.664, 16.544], [4.424, 6.231, 16.56], [-4.347, 6.238, 16.579], [-10.232, 10.335, 16.655], [-1.452, 10.331, 16.646], [-8.086, 10.0, 16.629], [0.7, 10.001, 16.622], [-4.579, 12.526, 16.86], [-1.654, 4.269, 16.885], [-2.215, 6.439, 16.806], [-5.136, 14.691, 16.792], [3.783, 8.271, 16.915], [-4.998, 8.272, 16.912], [-7.539, 11.573, 18.042], [-4.596, 3.296, 18.039], [-10.845, 9.011, 18.249], [-2.09, 9.034, 18.233], [0.964, 7.508, 18.237], [-7.818, 7.486, 18.227], [2.047, 3.383, 18.275], [-0.844, 11.641, 18.27], [1.685, 5.462, 18.163], [-7.079, 5.444, 18.159], [-4.19, 9.546, 18.35], [-1.268, 1.273, 18.364], [-0.403, 5.096, 18.411], [-3.316, 13.331, 18.411], [3.854, 5.458, 18.506], [-4.906, 5.474, 18.552], [-5.524, 11.28, 18.504], [-2.592, 3.049, 18.572], [-1.131, 7.182, 18.444], [-9.901, 7.139, 18.432], [2.793, 15.515, 20.742], [-0.245, 11.358, 20.705], [-2.817, 10.115, 20.79], [0.448, 17.14, 20.807], [0.179, 14.274, 20.746], [-2.598, 13.026, 20.751], [-5.186, 11.801, 20.738], [-1.915, 18.781, 20.829], [-2.166, 15.932, 20.722], [-4.913, 14.703, 20.93], [-7.51, 13.503, 20.746], [-4.253, 20.402, 20.729], [-4.555, 17.556, 20.666], [-7.225, 16.38, 20.791], [-9.848, 15.154, 20.78], [5.101, 13.809, 20.788], [-6.901, 19.224, 20.822], [2.135, 9.731, 20.732], [-0.462, 8.507, 20.868], [2.482, 12.617, 20.708], [4.426, 15.377, 23.113], [1.469, 11.285, 23.045], [-1.149, 10.054, 23.118], [2.095, 17.036, 23.132], [1.795, 14.148, 23.086], [-0.866, 12.932, 23.045], [-3.499, 11.683, 23.082], [-0.254, 18.696, 23.12], [-0.548, 15.801, 23.084], [-3.172, 14.576, 23.118], [-5.844, 13.297, 23.107], [-2.596, 20.364, 23.086], [-2.912, 17.448, 23.079], [-5.539, 16.261, 23.139], [-8.148, 14.988, 23.097], [-4.919, 21.999, 23.077], [-5.22, 19.117, 23.082], [-7.888, 17.892, 23.13], [1.214, 8.386, 23.131], [4.116, 12.497, 23.109], [0.248, 7.03, 25.429], [3.172, 11.166, 25.429], [0.541, 9.925, 25.429], [-2.091, 8.684, 25.429], [3.464, 14.06, 25.429], [0.833, 12.82, 25.429], [-1.798, 11.579, 25.429], [-4.43, 10.338, 25.429], [1.125, 15.714, 25.429], [-1.506, 14.474, 25.429], [-4.138, 13.233, 25.429], [-6.769, 11.992, 25.429], [-1.214, 17.368, 25.429], [-3.845, 16.127, 25.429], [-6.477, 14.887, 25.429], [-9.108, 13.646, 25.429], [-3.553, 19.022, 25.429], [-6.184, 17.781, 25.429], [-8.816, 16.541, 25.429], [-5.892, 20.676, 25.429], [2.782, 15.576, 27.782], [-0.142, 11.441, 27.782], [-2.773, 10.201, 27.782], [0.443, 17.23, 27.782], [0.151, 14.336, 27.782], [-2.481, 13.095, 27.782], [-5.112, 11.855, 27.782], [-1.896, 18.884, 27.782], [-2.188, 15.99, 27.782], [-4.82, 14.749, 27.782], [-7.451, 13.509, 27.782], [-4.235, 20.538, 27.782], [-4.527, 17.644, 27.782], [-7.159, 16.403, 27.782], [-9.79, 15.163, 27.782], [5.121, 13.922, 27.782], [-6.866, 19.298, 27.782], [2.198, 9.787, 27.782], [-0.434, 8.547, 27.782], [2.49, 12.682, 27.782]]}, "run_times": ["search of a film's placings with PET-MAD (240 atoms): 98 s on 16 vCPUs (Intel Xeon).", "r²SCAN+rVV10 relaxation of a slab (240 atoms): 302 s on 60 vCPUs (AMD EPYC).", "r²SCAN+rVV10 relaxation of a slab, 4 runs (80 to 160 atoms): 95 to 630 s each on 16 vCPUs (AMD EPYC, Intel Xeon).", "r²SCAN+rVV10 levels of a slab (240 atoms): 215 s on 60 vCPUs (AMD EPYC)."]}